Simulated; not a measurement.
{"formula": "Hf2ZrTaCo8", "space_group": "R3m", "property": "magnetocrystalline anisotropy and orbital moments", "method": {"name": "r²SCAN with spin–orbit coupling, in the projected form, by second variation, summed by tetrahedra, without the spins' canting", "program": "dft", "known_error": "On 20 ferromagnetic metals in our tests, given their measured structures and orders, it had the measured easy direction for 16 and the anisotropy constant within a factor of two for 10, but another order can reverse its sign. r²SCAN has no unique form for spins that can tilt. On 60 random magnets with small cells, in the DFT code but with smearing, older PAW data and coarser k-meshes, the spin–orbit part in its multicollinear form, which we trust less, differed from the projected form's by a median of 21%, and had the other sign for 6."}, "notes": ["The anisotropy is for 0 K, and includes the dipolar energy. We haven't tested the orbital moments against measurements.", "An element's sites are numbered as they come in the structure.", "The remaining notes are on the crystal's structure and ground state.", "r²SCAN puts the magnetic metals Cr, Fe and Co too low in energy beside many of their compounds, so one that has been made can seem unstable, most of all where that element is among its competing phases.", "r²SCAN can give a metal moments that are too large, or that the real one lacks, and can choose the wrong order."], "caution": "Some of these results are doubtful; see the notes after them.", "values": {"anisotropy_constant_MJ_per_m3": 0.06, "anisotropy_energy_meV_per_magnetic_atom": 0.0076, "easy_axis": "c", "direction_is_clear_of_the_k_point_error": false, "spin_magnetisation_T": 0.64, "orbital_moments_μB": {"spins along c": {"Hf1": -0.03, "Hf2": -0.029, "Zr": -0.04, "Ta": 0.051, "Co1": 0.115, "Co2": 0.118, "Co3": 0.073, "Co4": 0.085}, "spins along a": {"Hf1": -0.032, "Hf2": -0.022, "Zr": -0.033, "Ta": 0.042, "Co1": 0.071, "Co2": 0.073, "Co3": 0.09, "Co4": 0.094}}}, "structure": {"cell": {"a": 4.859, "c": 23.76}, "sites": [["Hf", "3a", 0, 0, 0], ["Hf", "3a", 0, 0, 0.377], ["Zr", "3a", 0, 0, 0.5036], ["Ta", "3a", 0, 0, 0.8754], ["Co", "3a", 0, 0, 0.1897], ["Co", "3a", 0, 0, 0.6894], ["Co", "9b", 0.1664, 0.8336, 0.773], ["Co", "9b", 0.1667, 0.8333, 0.2725]], "relaxed_in": "r²SCAN", "starting_structure": "a calculated one, made by putting other elements into a structure from the Materials Project or the Crystallography Open Database and relaxing it with the learned potential PET-OMat"}, "ground_state": {"method": "r²SCAN", "program": "dft", "energy_above_hull_meV_per_atom": 63, "magnetic_order": "ferromagnetic"}, "notes_on_the_results": {"notes": ["Spin–orbit coupling is added to the collinear state by second variation. In r²SCAN the spin moments within atomic spheres are Hf1 −0.23, Hf2 −0.27, Zr −0.21, Ta −0.13, Co1 1.40, Co2 1.34, Co3 1.38, Co4 1.39 μB.", "The easy axis comes out as c. Spins at right angles to it, along a, cost 0.0076 meV per magnetic atom more, so K = 0.060 MJ/m³, to within about 0.057 from the k-points and how they are summed. K is too near its error, so which direction is easier isn't settled.", "In meV per magnetic atom, the energy along a less that along c is made of +0.0097 from spin–orbit coupling in second variation with smearing, −0.0021 from removing the smearing and +0.0000 from the dipolar fields between the atoms (without a sample's shape). Half the change in each element's spin–orbit energy is Hf +0.0752, Zr −0.0142, Ta −0.0942, Co +0.0480. That splits what two elements cause together equally between them, and would add up to the first part if second order were exact.", "Orbital moments are means over a site's atoms, projected on orthogonalised (Löwdin) atomic orbitals, in second variation, and positive where parallel to the atom's spin.", "The anisotropy field 2|K|/M would be 0.236 T and the hardness 0.43, but no field, magnetic hardness or energy product is given as a value, since K's sign isn't settled.", "The elements' parts nearly cancel, so second variation may be far off a self-consistent result.", "The dipolar part is summed over the spin density of the run without spin–orbit coupling. It leaves out each atom's field on itself, taking an atom to be all the points that lie nearest to it.", "In its projected form, r²SCAN sees the spin density only along the direction that is being tested, so a tilt of the spins away from that direction has no exchange field. Symmetry lets the spins cant when they lie along some of these directions. The projected form leaves out the energy of that canting, which can exceed the whole anisotropy, and reverse its sign.", "By the DFT code's own check, second variation's spin–orbit part may be off even in sign, through terms of higher order in the coupling or too coarse a k-mesh.", "The finest k-mesh has 6,912 points. The directions' energies are summed on it by tetrahedra, which have no smearing but converge more slowly with the k-mesh. The density, the spin and orbital moments and the elements' shares have a Gaussian smearing of 0.1 eV. The PAW data and the cutoff, of 561 eV, are the defaults of the DFT code."]}, "run_times": {"this_property": ["r²SCAN single point (12 atoms, 256 k-points, spin-polarised): 49 s on 8 vCPUs (Intel Xeon).", "NumPy and SciPy, dipolar sum over the spin density: 6 s on 8 vCPUs (Intel Xeon).", "r²SCAN single point with force-theorem magnetic anisotropy, continued from the converged state, 2 runs (12 atoms, 256 k-points, spin-polarised): 8.0 min (2,048-point k-mesh for the non-self-consistent bands) and 21 min (6,912-point k-mesh for the non-self-consistent bands) on 8 vCPUs (Intel Xeon).", "Together these used 4.0 vCPU-hours."]}}